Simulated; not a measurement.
{"formula": "Zn3InGaO6", "space_group": "R3m", "property": "point defect", "of": {"defect": "Mg on In's site"}, "method": {"name": "r²SCAN supercell at one k-point, searched from several starting structures in PBEsol, relaxed in VASP, given its energies by single points in our DFT code, corrected for its size, and set against HSE06's band edges", "program": "VASP 6.6.1 for the supercells' structures, with our DFT code for their energies, our DFT code for the band edges and the permittivity, and pydefect 0.10.1 for the correction", "known_error": "Twenty-four acceptors' levels were 0.26 eV from measured ones on average, and mostly too deep; formation energies were 0.5 eV off for Schottky and Frenkel pairs, nearly all in halides, and a like calculation of neutral oxygen vacancies was 0.8 eV off. All those tests but the oxygen vacancies' had VASP's energies for the supercells, and not our DFT code's. The cells weren't relaxed again in our DFT code, which would usually change the energies only slightly."}, "notes": ["Charges from +1 to −1 were calculated, in a supercell of 99 atoms whose images lie 9.9 Å apart. There, at one mean-value k-point, away from Γ, VASP relaxed nine defect structures with PBEsol, and then, with r²SCAN, the best at each charge that the defect held. A relaxation stops, often at its first step in the second functional, once it is predicted to gain under 4 meV more in the first or 8 meV in the second, and that gain is counted. One that runs out of steps may have up to 50 meV left. The size correction (after Kumagai and Oba) uses a static permittivity of 9.6 to 11.5 by axis.", "The remaining notes are on the crystal's structure and ground state.", "The gap of an oxide of Zn, Cd, In or tetravalent Sn in r²SCAN is often half the real one."], "caution": "Some of these results are doubtful; see the notes after them.", "values": {"host_band_gap_eV": 2.8, "stable_charges": [0, -1], "further_charges_may_be_stable": true, "transition_levels": [{"charges": "0/-1", "above_valence_band_eV": null, "below_conduction_band_eV": null}], "formation_energy_with_fermi_level_at_valence_band_top_eV": {"+1": null, "0": null, "-1": 2.67}, "formation_energy_with_fermi_level_in_mid_gap_eV": 1.28, "growth_for_these_energies": {"favours_the_defect": "most", "chemical_potentials_from_elements_at_0_K_eV": {"Mg": -4.85, "In": -2.98}, "in_equilibrium_with": ["the phases into which the crystal would decompose, in its place", "O₂ gas at 1000 K and 1 bar", "solid In₂O₃ from the Materials Project", "solid MgO from the Materials Project"]}}, "structure": {"cell": {"a": 3.288, "c": 41.393}, "sites": [["Zn", "3a", 0, 0, 0], ["Zn", "3a", 0, 0, 0.1243], ["Zn", "3a", 0, 0, 0.5197], ["In", "3a", 0, 0, 0.2599], ["Ga", "3a", 0, 0, 0.3955], ["O", "3a", 0, 0, 0.0624], ["O", "3a", 0, 0, 0.1719], ["O", "3a", 0, 0, 0.3481], ["O", "3a", 0, 0, 0.4431], ["O", "3a", 0, 0, 0.5671], ["O", "3a", 0, 0, 0.9528]], "relaxed_in": "r²SCAN", "starting_structure": "a calculated one from the Materials Project"}, "ground_state": {"method": "r²SCAN", "program": "our DFT code", "energy_above_hull_meV_per_atom": 14, "magnetic_order": "none"}, "notes_on_the_results": {"notes": ["Aligned by the mean electrostatic potential, HSE06's valence-band top lies 0.92 eV below r²SCAN's, and its conduction-band bottom 0.32 eV above r²SCAN's, whose gap is 1.55 eV with the supercell's settings. Unless it is said below, a deep level stays put while those edges move, so its depth changes by that edge's shift.", "The formation energies and levels are from single points in our DFT code with r²SCAN, at the same k-point, on the structures that VASP relaxed: the perfect cell's and the defect's at charges of +1 and −1. The elements' energies are our DFT code's too, as the chemical potentials are. The structures, the spins, the orbitals that decide which states count, the trapped hole's binding and the band masses are VASP's. So are r²SCAN's own gap and band edges above.", "The level (0/−1) isn't settled: at a charge of 0, the search for a trapped hole found only one that has at most a quarter of its orbital on any one atom, and whose depth this method can't give. It isn't known whether the defect can turn positive.", "At a charge of −1, it has 6 O at 2.14 Å, where In had 6 O at 2.19 Å.", "At a charge of +1 it or the atoms near it can rearrange, but the best such structure that was found didn't come out stable: it has 6 O at 1.99 to 2.17 Å, where In had 6 O at 2.19 Å, and lies 0.3 Å off the site.", "These energies put the crystal 14 meV per atom above its competing phases of other formulas, which is within the functional's error, so it is taken as level with them, which narrows the chemical potentials' range or fixes them.", "These further numbers aren't settled. At a charge of 0 the search for a trapped hole found one that is bound by 0.45 eV, but only 11% of it lies on its leading atom. The distortion that traps the hole costs 0.36 eV, so that its light would peak at 1.99 eV.", "These numbers aren't settled, and are only for information. With the Fermi level at the valence-band top, the formation energy came out at 2.44 eV or less at a charge of 0. A bound isn't a run's energy, but that of the next charge with a weakly bound carrier added.", "O₂ is taken as no richer than at 1000 K and 1 bar, and all else is at 0 K. With the Fermi level less than 0.12 eV below the conduction-band bottom its energy is below zero, so it would form until it had pushed the Fermi level back.", "Only the nearest neighbours are listed, so longer bonds may be left out. HSE06 often makes so wide a gap too narrow, by a few tenths of an eV or, in the widest, by over 2 eV, so levels may lie further from one edge or both than is given, and one just inside the true gap may be missed. The edges' error also passes into the formation energies of charged states, and of those with a shallow or localised carrier.", "With two or more holes, this defect may have a lower structure than the search found, since two O atoms can then bond, and not every pair was tried. So the values that this is likeliest to change aren't given, and the others are for the structures that were found."]}, "run_times": {"this_property": ["Our DFT code, r²SCAN single point, 4 runs: from 7 s (11 atoms, 100 k-points) to 49 s (99 atoms, 1 k-point) on 4 vCPUs (Intel Xeon), summing to 2.4 min.", "Our DFT code, HSE06 single point with band energies (11 atoms, 100 k-points, bands at 1 k-point): 48 s on 16 vCPUs (AMD EPYC).", "Our DFT code, r²SCAN single point with band energies (11 atoms, 169 k-points, bands at 4 k-points): 10 s on 4 vCPUs (AMD EPYC).", "Our DFT code, r²SCAN DFPT Γ-point phonons, permittivity and Born charges with their ground state (11 atoms, 128 k-points, further k-points of its own for the field's response): 62 s on 16 vCPUs (AMD EPYC).", "pydefect, finite-size charge corrections, 14 runs: 2 to 5 s each on 4 vCPUs, summing to 38 s.", "Its runs, timed or not, include those on the perfect crystal, and any on an element, but not those behind its hull of competing phases."]}}